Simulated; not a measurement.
{"formula": "Nb4AgAu5", "space_group": "P4/mmm", "property": "plasma frequency and Fermi velocity", "method": {"name": "r²SCAN", "program": "The DFT code and BoltzTraP2 26.3.1", "known_error": "In our tests on 28 metals, its plasma frequencies missed the measured ones by 13% in the median and were mostly too high, most of all in the magnets Fe and FeSn, at 1.7 and 2.6 times the measured."}, "notes": ["BoltzTraP2 interpolated the bands from 306 irreducible k-points. The sums over the Fermi surface are at 300 K, without spin–orbit coupling. The plasma frequency is Drude's, unscreened. All electrons are taken to have one mean free path λ, which isn't calculated. Correlations that make electrons heavier are left out."], "structure": {"cell": {"a": 2.892, "c": 20.793}, "sites": [["Nb", "2g", 0, 0, 0.1998], ["Nb", "2g", 0, 0, 0.3999], ["Ag", "1a", 0, 0, 0], ["Au", "1d", 0.5, 0.5, 0.5], ["Au", "2h", 0.5, 0.5, 0.1017], ["Au", "2h", 0.5, 0.5, 0.2998]], "relaxed_in": "r²SCAN", "starting_structure": "a calculated one from the Alexandria database"}, "values": {"plasma_frequency_eV": 5.66, "rms_fermi_velocity_1e5_m_per_s": 5.85, "resistivity_times_mean_free_path_1e-16_ohm_m2": 9.47, "lowest_plasma_frequency_eV": 2.79, "highest_plasma_frequency_eV": 6.65, "resistivity_times_mean_free_path_along_best_axis_1e-16_ohm_m2": 6.98, "resistivity_times_mean_free_path_along_worst_axis_1e-16_ohm_m2": 33.1}, "ground_state": {"method": "r²SCAN", "program": "dft", "energy_above_hull_meV_per_atom": 37, "magnetic_order": "none"}, "notes_on_the_results": {"notes": ["The plasma frequency is 6.65 eV in the ab plane and 2.79 along c, with a root mean square of 5.66. On their own k-mesh, these sums have 0.62 states per eV and atom at the Fermi level.", "The resistivity times λ is 6.98 × 10⁻¹⁶ Ω m² in the ab plane and 33.1 along c, with a harmonic mean of 9.47."]}, "run_times": {"this_property": ["r²SCAN single point with band energies (10 atoms, 242 k-points, bands at 70 k-points): 22 s on 4 vCPUs (AMD EPYC).", "r²SCAN single point with band energies, 4 runs (10 atoms, 242 k-points): from 12 s (bands at 135 k-points) to 28 s (bands at 320 k-points) on 16 vCPUs (AMD EPYC), summing to 82 s.", "BoltzTraP2, band interpolation and Boltzmann transport, 3 runs (10 atoms, 10 bands): from 9 s (70 irreducible k-points) to 13 s (306 irreducible k-points) on 4 vCPUs (AMD EPYC), summing to 32 s.", "Together these used 25 vCPU-minutes."]}}